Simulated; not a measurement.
{"formula": "V6Mo5Cr", "space_group": "Cmmm", "property": "Bader charges", "method": {"name": "r²SCAN, with Bader's analysis of the density", "program": "our DFT code", "known_error": "In our tests on over 100 crystals, our DFT code's and VASP's mean charges of an element differed by 0.01 e in the median, and by about 0.3 e at most, in perchlorates, where our DFT code's match a calculation with all the electrons."}, "notes": ["Sites are numbered by element in the order of the structure's list, and are given only where an element's atoms differ by 0.05 e or more.", "A Bader charge is not an oxidation state: in a salt it's usually smaller, and in an alloy it also counts how the atoms share the space.", "Our own script averages the atoms' charges, and gives any maximum of the density on a bond between two like atoms of a non-metal or metalloid to those atoms.", "Electrons between the atoms, as in an electride, count as an atom's unless the density has a maximum there.", "The remaining notes are on the crystal's structure and ground state.", "r²SCAN puts the magnetic metals Cr, Fe and Co too low in energy beside many of their compounds, so one that has been made can seem unstable, most of all where that element is among its competing phases.", "r²SCAN can give a metal moments that are too large, or that the real one lacks, and can choose the wrong order."], "structure": {"cell": {"a": 4.279, "b": 12.972, "c": 6.086}, "sites": [["V", "4k", 0, 0, 0.2502], ["V", "8n", 0, 0.3337, 0.2512], ["Mo", "2b", 0.5, 0, 0], ["Mo", "4i", 0, 0.1667, 0], ["Mo", "4j", 0, 0.1641, 0.5], ["Cr", "2c", 0.5, 0, 0.5]], "relaxed_in": "r²SCAN", "starting_structure": "a calculated one from the Alexandria database"}, "values": {"mean_charges_e": {"V": 0.62, "Mo": -0.7, "Cr": -0.18}, "charges_of_unlike_sites_e": {"Mo1": -0.74, "Mo2": -0.64, "Mo3": -0.75}, "mean_basin_volumes_Å3": {"V": 10.9, "Mo": 17.9, "Cr": 13.8}}, "ground_state": {"method": "r²SCAN", "program": "our DFT code", "energy_above_hull_meV_per_atom": 24, "magnetic_order": "antiferromagnetic"}, "run_times": {"this_property": ["Our DFT code, r²SCAN single point with Bader charges (24 atoms, 288 k-points, spin-polarised): 1.7 min on 16 vCPUs (AMD EPYC)."]}}